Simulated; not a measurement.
{"fragment": "SiH2F", "formula": "SiH2F", "face": "CoSi(100)", "about": "Part of a network of reactions for the thermal atomic layer deposition of CoSi on itself. The slab was cut from the crystal at rev-vdW-DF2's lattice (a = 4.419 Å), and is 7.5 Å thick, with its lowest 50% of atoms held and Co and Si outermost. In rev-vdW-DF2 it had the lowest surface energy, by only 1 to 3%, of 29 endings of 6 low-index faces that aren't polar, each in its smallest cell, at chemical potentials midway between those of the film's equilibria with its two neighbouring solids. In rev-vdW-DF2's tests of this slab with Cl, CO and an adatom, a finer k-mesh than the energies' moved an energy of adsorption by up to 0.008 eV (0.5%), a wider cell (where the site was the same) by 0.005 eV (0.3%), and more held layers by 0.01 eV (0.7%), where the percentages are of those energies' mean size. The clean slab has no moment in rev-vdW-DF2, but r²SCAN+rVV10 has a magnetic state that is 20 meV an atom lower, which isn't used.", "method": "Plane-wave PAW DFT. rev-vdW-DF2 made the structures and vibrations, from starts that learned potentials proposed, and r²SCAN+rVV10, optB88-vdW and RPBE are single points on those structures. optB88-vdW is close kin to rev-vdW-DF2, so their agreement shows little, and RPBE has no dispersion, so it binds large fragments too weakly. A star marks what is adsorbed. Each fragment is alone in its cell on a clean face, where a film that grows is crowded and rough. Energies are electronic, with no zero-point energy unless they say so. The slab is Co48Si48, with its lowest 48 atoms held, in a cell of 1.17 nm² by 22.5 Å, with a dipole correction. Its k-mesh is 2×2 shifted for structures and 3×3 for energies, which are extrapolated from a Gaussian smearing of 0.2 eV. Each energy had a search for lower electronic states. rev-vdW-DF2's also tested for a magnet, and the other methods have spin only where it found one. Free molecules and solids were relaxed in rev-vdW-DF2 too, in cells and meshes of their own, and each method has one cutoff for them and the slab. Atoms count as bonded within 1.22 times the sum of their covalent radii plus 0.1 Å, and hollows of different stacking aren't told apart. Wavenumbers are with the slab held still, so by the reduced mass the stretch of a bond to one of its atoms is too low, by up to about half where that atom is much the lighter.", "search": "The learned potential PET-MAD relaxed 40 starts, which were made by docking it at random sites. It then tried 16 changes to the lowest. Another learned potential relaxed 96 more starts. DFT relaxed 5 of the proposed structures.", "known_errors": ["Against 9 binding energies of H, O and small molecules on Ru, Rh and Ir, derived from measurements, the mean absolute error was 0.33 eV (29% of the mean size) in rev-vdW-DF2, 0.49 (43%) in r²SCAN+rVV10, 0.33 (29%) in optB88-vdW and 0.29 (25%) in RPBE. In rev-vdW-DF2, all of them were too strong. RPBE's error is mostly that of NH₃ and two alkanes, which it binds too weakly or not at all. In rev-vdW-DF2, 7 differences between them of over 0.2 eV (0.61 on average) were 25% off, and 100% had the right sign. So rev-vdW-DF2 missed our pass mark (0.2 eV and 25%, with differences under 50% off and 85% right in sign). Trends between faces are barely tested. No measured case had a halogen, a precursor or a large ligand, or was on Mo or a compound.", "A random 75 early fragments were searched again, about three times as hard and from another seed. In rev-vdW-DF2 that found a state over 0.1 eV lower (3% of a mean formation energy) in 6 of them, by at most 0.8 eV. The larger ones among them had had about 50 to 65 starts on PET-MAD, where later ones have 112."], "formation_energy_eV": {"reaction": "HF(g) + SiH4(g) → SiH2F* + 1.5 H2(g)", "rev-vdW-DF2": -2.42, "r²SCAN+rVV10": -2.75, "optB88-vdW": -2.31, "RPBE": -1.73, "range": "1.02 eV, 44% of their mean size (0.44 eV without RPBE)", "signs": "agree"}, "in_rev-vdW-DF2": {"bonded": "Si to 2 Co and 2 Si; H to 1 Co", "bonds_to_the_slab_Å": {"Si2–Co(s)": [2.25, 2.35], "Si2–Si(s)": [2.77, 2.81], "H3–Co(s)": [1.57]}, "own_bonds_Å": {"F1–Si2": 1.63, "Si2–H3": 1.76, "Si2–H4": 1.5}, "bader_charge_e": 0.02, "bader_charges_e": {"F1": -0.87, "Si2": 1.93, "H3": -0.4, "H4": -0.64}, "work_function_eV": {"clean": 4.79, "with_it": 4.98}, "d_band_centre_of_the_bonded_atoms_when_clean_eV": -1.2, "largest_move_of_a_slab_atom_Å": 0.14, "wavenumbers_cm-1": "86 107 192 225 310 500 617 791 808 922 1697 2085", "poses_and_their_eV_above_it_on_the_structures_mesh": [["Si to 2 Co and 2 Si; H to 1 Co", 0.0], ["Si to 2 Co and 2 Si; H to 1 Co", 0.04], ["Si to 2 Co and 2 Si; H to 1 Co", 0.05], ["Si to 2 Co and 2 Si; H to 1 Co", 0.08], ["Si to 3 Co and 2 Si; H to 1 Co (×2)", 0.4]], "structure_Å": "F1 0.00 0.00 2.55; Si2 -0.28 1.16 1.45; H3 -2.03 1.36 1.59; H4 0.14 2.39 2.18; Co(s) 0.45 0.66 -0.74; Si(s) -0.61 2.89 -0.74; Si(s) -1.13 -1.00 -0.07; Co(s) -2.03 1.20 0.03"}, "run_times": ["a search for a fragment's poses with the learned potential PET-MAD (100 atoms): 333 s on 16 vCPUs (Intel Xeon).", "relaxations with a learned potential, and not DFT (100 atoms): 8 s on one shared H100.", "rev-vdW-DF2 relaxation of a slab, 6 runs (96 to 100 atoms): 26 to 348 s each on 16 vCPUs (AMD EPYC, Intel Xeon).", "rev-vdW-DF2 single point on a slab, with a search for lower electronic states, 3 runs (96 to 100 atoms): 20 to 369 s each on 16 vCPUs (AMD EPYC).", "r²SCAN+rVV10 single point on a slab, with a search for lower electronic states, 2 runs (96 to 100 atoms): 140 to 167 s each on 16 vCPUs (AMD EPYC).", "optB88-vdW single point on a slab, with a search for lower electronic states, 2 runs (96 to 100 atoms): 38 to 178 s each on 16 vCPUs (AMD EPYC).", "RPBE single point on a slab, with a search for lower electronic states, 2 runs (96 to 100 atoms): 33 to 59 s each on 16 vCPUs (AMD EPYC).", "rev-vdW-DF2 force constants of an adsorbate by finite differences in the DFT code (100 atoms): 289 s on 16 vCPUs (AMD EPYC)."]}